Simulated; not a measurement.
{"formula": "CdGe0.625Si0.375As2", "space_group": "I-42d", "property": "random alloy", "of": {"alloy": "CdGe1-xSixAs2", "x": 0.375}, "method": {"name": "r²SCAN+rVV10 on a special quasirandom cell of 96 atoms, at 0 K and without the entropy of mixing; the gap is HSE06's without spin–orbit coupling, self-consistent on one k-point, plus what a dense mesh adds in the end members, and with degenerate band edges averaged", "program": "The DFT code, and icet 4.0 for the arrangement", "known_error": "In our tests on 14 alloys of tetrahedral semiconductors, the gap (with spin–orbit coupling, where that was calculated) was on average 0.2 eV narrower than the measured one (mostly at low temperature); outside the nitrides the bowing was on average 0.1 eV off, and usually too small; and six alloys' interaction parameters lay on average 0.03 eV from those fitted to phase diagrams, usually above."}, "notes": ["The distances are means over each shared site's 4 nearest atoms."], "values": {"band_gap_eV": 0.86, "band_gap_with_spin_orbit_eV": null, "gap_type": "direct", "valence_top_at": "Γ", "conduction_bottom_at": "Γ", "bowing_at_this_x_eV": 0.13, "end_members_gaps_in_this_structure_eV": {"CdGeAs2": 0.52, "CdSiAs2": 1.51}, "mixing_energy_meV_per_atom": 0.8, "interaction_parameter_eV_per_shared_site": 0.013, "formation_energy_eV_per_atom": -0.153, "density_g_per_cm3": 5.4, "volume_Å3_per_atom": 24.45, "volume_above_vegards_law_percent": 0.0, "mean_nearest_neighbour_distances_Å": {"Ge–As": 2.43, "Si–As": 2.36}}, "structure": {"cell": {"a": 5.935, "c": 11.105}, "sites": [["Cd", "4a", 0, 0, 0], [{"Ge": 0.625, "Si": 0.375}, "4b", 0, 0, 0.5], ["As", "8d", 0.2827, 0.25, 0.125]], "relaxed_in": "r²SCAN+rVV10", "starting_structure": "one between the relaxed CdGeAs2 and CdSiAs2, both begun in the structure of CdGeAs2, which is a calculated one from the Materials Project"}, "ground_state": {"method": "r²SCAN+rVV10", "program": "dft", "energy_above_hull_meV_per_atom": 1}, "notes_on_the_results": {"notes": ["The gap with spin–orbit coupling has no value, since an end member's gap in r²SCAN+rVV10 is too narrow for the coupling's change to be told. Taken as it stands, the coupling's change of −0.04 eV would give 0.82 eV.", "The structure is the supercell's average, in CdGeAs2's symmetry, and the atoms lie up to 0.08 Å from its sites. A learned potential took the relaxation's first steps, and DFT finished it.", "The formation energy is relative to hcp Cd, diamond Ge, diamond Si and grey As."]}, "run_times": {"this_property": ["r²SCAN+rVV10 single point, 5 runs (8 atoms): from 4 s (75 k-points, light settings) to 9 s (256 k-points) on 4 vCPUs (AMD EPYC), summing to 35 s.", "r²SCAN+rVV10 relaxation (8 atoms, 200 k-points, 5 steps): 9 s on 16 vCPUs (AMD EPYC).", "r²SCAN+rVV10 single point with band energies, 3 runs (8 atoms, 147 k-points): from 8 s (bands at 3 k-points) to 13 s (bands at 70 k-points) on 4 vCPUs (AMD EPYC), summing to 30 s.", "The learned potential PET-MAD, first guess at the structure, which DFT may not use (8 atoms): 17 s on 4 vCPUs (AMD EPYC).", "r²SCAN+rVV10 single point, 4 runs (8 atoms): from 10 s (75 k-points, spin-polarised) to 14 s (96 k-points) on 4 vCPUs (AMD EPYC), summing to 49 s.", "r²SCAN+rVV10 relaxation (8 atoms, 75 k-points, 5 steps): 12 s on 4 vCPUs (AMD EPYC).", "r²SCAN+rVV10 relaxation (96 atoms, 2×2×2 k-mesh, 4 steps): 2.5 min on 16 vCPUs (AMD EPYC).", "r²SCAN+rVV10 single point with band energies, 4 runs (8 atoms): from 8 s (12 k-points, bands at 4 k-points) to 14 s (75 k-points, bands at 38 k-points) on 4 vCPUs (AMD EPYC), summing to 42 s.", "r²SCAN+rVV10 single point with band energies (96 atoms, 1 k-point, bands at 1 k-point): 33 s on 16 vCPUs (AMD EPYC).", "The learned potential PET-MAD, relaxations of the shaken end members, with the choice of their supercell (96 atoms): 53 s on 4 vCPUs (AMD EPYC).", "HSE06 single point with band energies, 4 runs (8 atoms, bands at 4 k-points): from 17 s (12 k-points) to 27 s (75 k-points) on 16 vCPUs (AMD EPYC), summing to 94 s.", "icet and the learned potential PET-MAD, search for a special quasirandom structure, and its relaxation to start DFT from (96 atoms): 31 s on 4 vCPUs (AMD EPYC).", "r²SCAN+rVV10+SOC single point with band energies, 2 runs (8 atoms, 12 k-points, bands at 4 k-points): 23 to 24 s each on 4 vCPUs (AMD EPYC).", "HSE06 single point with unfolded bands (96 atoms, 1 k-point, bands at 1 k-point): 23 min on 32 vCPUs (AMD EPYC).", "Together these used 14 vCPU-hours.", "Its runs, timed or not, include those on its pure end members."]}}